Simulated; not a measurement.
{"formula": "Ca3La2Au2", "space_group": "C2/m", "property": "relaxed structure and formation energy", "method": {"name": "r²SCAN", "program": "our DFT code", "known_error": "On alloys and other crystals with few anions or none in our tests, it missed measured formation enthalpies by 0.05 eV per atom and volumes by 1.5% on average. Its competing phases and elements may have used any of our builds. Put on one zero, their energies agreed within 0.13 meV per atom in nine of ten, but about one magnetic run in fifty ended in another state."}, "notes": ["A learned potential took the relaxation's first steps, and DFT finished it. No distortion of lower symmetry was looked for, except any that an order of spins or orbitals brings, so the crystal may be unstable against one.", "The values with spin–orbit coupling rest on a further run, with no atom moved and the spins started along c. All the others leave it out. In our tests on six compounds, our DFT code and VASP differed by 0.01 eV per atom on average in the coupling's effect on the formation energy.", "The hull is built from a list of measured and predicted phases of these elements, in the same method. Most of those were relaxed by a learned potential and then loosely by DFT, which in a few left the potential's cell as it was.", "In our tests the cohesive energies of 22 transition metals missed by 0.4 eV per atom on average, and a compound carries its elements' errors in proportion.", "The states at the Fermi level are averaged over about 0.1 eV.", "A label such as Ca1 counts that element's sites, in the structure's order.", "The formation energy is relative to fcc Ca, double hcp La and fcc Au.", "Our list of phases has no other structure of this formula, so none was compared."], "caution": "Some of these results are doubtful; see the notes after them.", "structure": {"cell": {"a": 13.154, "b": 3.94, "c": 9.73, "beta": 116.48}, "sites": [["Ca", "2a", 0, 0, 0], ["Ca", "4i", 0.1181, 0, 0.4334], ["La", "4i", 0.3257, 0, 0.1785], ["Au", "4i", 0.3295, 0, 0.7651]], "relaxed_in": "r²SCAN", "before_relaxation": {"source": "a calculated one from the Alexandria database", "space_group": "C2/m", "cell": {"a": 13.206, "b": 3.911, "c": 9.759, "beta": 117.16}, "sites": [["Ca", "2a", 0, 0, 0], ["Ca", "4i", 0.1161, 0, 0.4371], ["La", "4i", 0.3262, 0, 0.1737], ["Au", "4i", 0.329, 0, 0.7639]]}}, "values": {"formation_energy_eV_per_atom": -0.513, "energy_above_hull_meV_per_atom": 47, "cohesive_energy_eV_per_atom": 3.51, "band_gap_eV": 0.0, "states_at_fermi_level_per_eV_per_atom": 0.78, "unenhanced_sommerfeld_coefficient_mJ_per_K2_per_mol_of_atoms": 1.83, "density_g_per_cm3": 5.83, "volume_Å3_per_atom": 32.24, "magnetic_order": "antiferromagnetic", "kind_of_order_is_decided_in_this_method": true, "net_moment_μB_per_formula_unit": 0.0, "formation_energy_with_spin_orbit_eV_per_atom": -0.531, "band_gap_with_spin_orbit_eV": 0.0, "states_at_fermi_level_with_spin_orbit_per_eV_per_atom": 0.79, "dimensions_of_bonding": 3, "is_polar": false, "nearest_neighbours_Å": {"Ca–Au": 3.05, "La–Au": 3.06}, "neighbours": {"Ca1": "4 Au at 3.09 Å, 4 Ca (2 at 3.79 and 2 at 3.94 Å) and 6 La (2 at 3.84 and 4 at 3.96 Å)", "Ca2": "3 Au (2 at 3.05 and 1 at 3.19 Å) and 6 Ca at 3.69 to 3.94 Å", "La": "2 Au at 3.06 Å (80° apart), 4 La (2 at 3.71 and 2 at 3.94 Å) and 7 Ca at 3.84 to 4.04 Å", "Au": "5 Ca (2 at 3.05, 2 at 3.09 and 1 at 3.19 Å) and 2 La at 3.06 Å"}, "shortest_distances_of_other_pairs_Å": {"Au–Au": 3.94}, "lowest_mixture_of_other_formulas": [{"formula": "Ca5Au2", "space_group": "C2/c", "share_of_atoms": 0.6, "formation_energy_eV_per_atom": -0.573, "structure_is_from": "the Materials Project"}, {"formula": "La2Au", "space_group": "Pnma", "share_of_atoms": 0.343, "formation_energy_eV_per_atom": -0.632, "structure_is_from": "the Materials Project"}, {"formula": "La", "share_of_atoms": 0.057}], "energy_above_that_mixture_meV_per_atom": 47}, "notes_on_the_results": {"notes": ["Only some starts reach its moments, and DFT often gives such a metal moments that the real one lacks, so this one's may not be real."]}, "run_times": {"relaxation_and_ground_state": ["The learned potential PET-MAD, first guess at the structure, which DFT may not use (7 atoms): 10 s on 4 vCPUs (AMD EPYC).", "Our DFT code, r²SCAN single point, 6 runs (7 atoms): from 10 s (144 k-points, light settings) to 68 s (144 k-points, spin-polarised, light settings) on 4 vCPUs (AMD EPYC), summing to 3.9 min.", "Our DFT code, r²SCAN single point, 14 runs: from 11 s (7 atoms, 432 k-points) to 2.2 min (14 atoms, 80 k-points, spin-polarised, light settings) on 16 vCPUs (AMD EPYC), summing to 12 min.", "Our DFT code, r²SCAN relaxation, 3 runs (5 steps): from 15 s (7 atoms, 200 k-points) to 2.0 min (14 atoms, 225 k-points, spin-polarised) on 16 vCPUs (AMD EPYC), summing to 2.9 min.", "Our DFT code, r²SCAN single point with band energies (14 atoms, 225 k-points, bands at 168 k-points, spin-polarised): 2.0 min on 16 vCPUs (AMD EPYC).", "Our DFT code, r²SCAN single point with density of states (14 atoms, 60 k-points, 480-point k-mesh for the density of states, spin-polarised): 49 s on 16 vCPUs (AMD EPYC).", "Our DFT code, r²SCAN+SOC single point with density of states (14 atoms, 60 k-points, 480-point k-mesh for the density of states): 5.2 min on 16 vCPUs (AMD EPYC).", "Together these used 6.5 vCPU-hours."]}}